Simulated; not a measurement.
{"formula": "K2NaAlF6", "space_group": "Fm-3m", "property": "Raman spectrum", "method": {"name": "harmonic modes at Γ, from force constants, Born charges and Raman tensors by perturbation theory in r²SCAN, with Placzek's formula for a powder's areas at 532 nm and 300 K, off resonance", "program": "The DFT code, with our own scripts for the modes, their symmetries and their areas", "known_error": "In our tests on 40 insulators, half of 110 measured Raman lines were met within 1.4%, and nine in ten within 7%; the line of largest area was the one that is measured strongest in 8 of 10 crystals (whose spectra we took from memory), and no efficiency was set against a measured one."}, "notes": ["Strongest means of largest area. Widths aren't calculated, and a narrow line may stand taller.", "Only a few kinds of bond are examined in naming a mode's motion, so it may also stretch others.", "The remaining notes are on the crystal's structure and ground state.", "The gap of a halide in r²SCAN is typically 25 to 35% too narrow, by our tests."], "structure": {"cell": {"a": 8.084}, "sites": [["K", "8c", 0.25, 0.25, 0.25], ["Na", "4a", 0, 0, 0], ["Al", "4b", 0.5, 0.5, 0.5], ["F", "24e", 0.2758, 0, 0]], "relaxed_in": "r²SCAN", "starting_structure": "a measured one from the Crystallography Open Database"}, "values": {"lines_allowed_by_symmetry": 4, "strongest_line_cm-1": 560, "strongest_line_percent_of_area": 60, "strongest_line_efficiency_1e-9_per_cm_per_sr": 5.0, "total_efficiency_1e-9_per_cm_per_sr": 8.4, "lines": [{"frequency_cm-1": 130, "symmetry": "T2g", "area_percent_of_strongest": 40, "kinetic_energy_and_motion": "K 100%"}, {"frequency_cm-1": 320, "symmetry": "T2g", "area_percent_of_strongest": 25, "kinetic_energy_and_motion": "F 100%; bends AlF₆ groups"}, {"frequency_cm-1": 404, "symmetry": "Eg", "area_percent_of_strongest": 2, "kinetic_energy_and_motion": "F 100%; stretches Al–F antisymmetrically"}, {"frequency_cm-1": 560, "symmetry": "A1g", "area_percent_of_strongest": 100, "kinetic_energy_and_motion": "F 100%; stretches Al–F symmetrically"}], "optical_modes_by_where_symmetry_allows_them": {"Raman": "A1g + Eg + 2T2g", "infrared": "4T1u", "neither Raman nor infrared": "T1g + T2u"}, "mean_electronic_permittivity": 1.95}, "ground_state": {"method": "r²SCAN", "program": "dft", "energy_above_hull_meV_per_atom": 0, "magnetic_order": "none"}, "notes_on_the_results": {"notes": ["In the vibration at 560 cm⁻¹, with the largest move of an atom taken as 0.1 Å, the first-order changes of length include +0.10 Å for Al–F (1.81 Å long) and −0.10 Å for Na–F (2.23 Å long).", "A separate calculation of its harmonic spectrum, by frozen waves, found no imaginary mode at its own wavevectors."]}, "run_times": {"this_property": ["r²SCAN DFPT Γ-point phonons, permittivity and Born charges with their ground state (10 atoms, 4×4×4 k-mesh, further k-points of its own for the field's response): 23 s on 4 vCPUs (AMD EPYC).", "r²SCAN DFPT Raman tensors and χ⁽²⁾ with their ground state (10 atoms, 3×3×3 k-mesh, 4×4×4 k-mesh for the density and further k-points of its own for the field's response): 31 s on 16 vCPUs (Intel Xeon).", "Together these used 9.8 vCPU-minutes."]}}